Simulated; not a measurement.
{"formula": "Ca14LaMg", "space_group": "P4/mmm", "property": "Bader charges", "method": {"name": "r²SCAN, with Bader's analysis of the density", "program": "our DFT code", "known_error": "In our tests on over 100 crystals, our DFT code's and VASP's mean charges of an element differed by 0.01 e in the median, and by about 0.3 e at most, in perchlorates, where our DFT code's match a calculation with all the electrons."}, "notes": ["Sites are numbered by element in the order of the structure's list, and are given only where an element's atoms differ by 0.05 e or more.", "A Bader charge is not an oxidation state: in a salt it's usually smaller, and in an alloy it also counts how the atoms share the space.", "Our own script averages the atoms' charges, and gives any maximum of the density on a bond between two like atoms of a non-metal or metalloid to those atoms.", "The remaining notes are on the crystal's structure and ground state.", "r²SCAN can give a metal moments that are too large, or that the real one lacks, and can choose the wrong order."], "caution": "Some of these results are doubtful; see the notes after them.", "structure": {"cell": {"a": 7.808, "c": 10.888}, "sites": [["Ca", "1a", 0, 0, 0], ["Ca", "1c", 0.5, 0.5, 0], ["Ca", "2e", 0, 0.5, 0.5], ["Ca", "2f", 0, 0.5, 0], ["Ca", "8r", 0.2541, 0.2541, 0.2584], ["La", "1b", 0, 0, 0.5], ["Mg", "1d", 0.5, 0.5, 0.5]], "relaxed_in": "r²SCAN", "starting_structure": "a calculated one from the Alexandria database"}, "values": {"mean_charges_e": null}, "ground_state": {"method": "r²SCAN", "program": "our DFT code", "energy_above_hull_meV_per_atom": 40, "magnetic_order": "antiferromagnetic"}, "notes_on_the_results": {"notes": ["A run for this analysis departs from the ground state's: a moment differs by 0.91 μB. So one of the two isn't converged, or they are in different states. For that reason its figures, which follow, don't count as the crystal's values.", "Bader charges, in e, as each element's mean: Ca +0.48, La −4.94 and Mg −1.83.", "Where an element's atoms differ, their charges by site are: Ca1 +0.13, Ca2 −0.53, Ca3 +0.87, Ca4 +0.04 and Ca5 +0.67.", "The atoms' regions have mean volumes, in Å³, of: Ca 33.3, La 132.6 and Mg 64.7."]}, "run_times": {"this_property": ["Our DFT code, r²SCAN single point with Bader charges, 2 runs (32 atoms, 243 k-points, spin-polarised): 8.2 to 13 min each on 16 vCPUs (Intel Xeon)."]}}